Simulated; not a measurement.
{"material": "TiN on α-Ga₂O₃(11-20)", "family": "contacts to zinc oxide and gallium oxide", "design": {"semiconductor": "alpha-Ga2O3", "face": "(11-20)", "contact": "TiN"}, "name": "TiN on α-Ga₂O₃(11-20)", "semiconductor": "alpha-Ga2O3", "semiconductor_face": "(11-20)", "contact": "TiN", "contact_structure": "rock salt", "contact_space_group": "Fm-3m", "spin": "none, so any magnetic order is left out", "terminating_element": null, "segregated_element": null, "method": "Periodic cells of alternating semiconductor and contact, each with two interfaces and its own orientation of the contact, which takes the strain. The learned potential PET-MAD chose each cell's endings and arrangement. Our DFT code then relaxed all but the semiconductor's middle in r²SCAN (PAW, 480 eV). A barrier joins r²SCAN's Fermi level to the bulk's HSE06 band edges through the electrostatic potential in that middle, with spin–orbit coupling in the valence edge. It and the interface energy are means of the cell's two interfaces. The interface energy is against the bulk semiconductor and the strained contact, whose strain energy is the learned potential's, at the chemical potentials given, which are in the middle of any range that is left free, and against the pure element for any added atoms. That with no reservoir has each cell at the potentials that favour it least, of those that the two crystals allow. A relaxation has settled once its forces are under 0.12 eV/Å and the next step promises under 0.03 eV, or once they are under 0.35 eV/Å and two steps have gained under 0.03 eV.", "check_against_measurements": {"summary": "This method failed its comparison with measurements on such contacts. Against published electron barriers of 28 contacts on ZnO and β-Ga₂O₃, it was 0.57 eV off (root mean square), and 0.28 eV too low on average. The difference between two contacts was 0.75 eV off, which is worse than the 0.25 eV of predicting none, as it makes barriers vary with the metal far more than measured ones do. Compounds and interface energies are unchecked. That comparison came before the search was made to favour stoichiometric faces, and a rerun of most of its cases was still worse than predicting none. The calculated gaps of ZnO and β-Ga₂O₃ are only 2.50 and 4.19 eV, against a measured 3.35 (as quoted in Allen's thesis, University of Canterbury, 2008) and 4.88 (as quoted by Mock et al., Physical Review B 96, 245205, 2017), so hole barriers are probably too low. So these values are this method's, and aren't known to be a real contact's.", "properties": {}}, "notes": ["every interface is clean and at 0 K; the search lets the outer 3 to 4 Å of each crystal mix, which for a reactive metal can take up most or all of the contact, as that may be only 11 Å thick", "the search is short and can miss the lowest arrangement, and the barriers have no image lowering or band bending", "the k-mesh is shifted to leave out the zone's centre, so states at a band's very edge aren't sampled; a negative barrier means that the Fermi level lies in the band, and its size is rough", "VASP supplied the band edges' small steps from the k-mesh to the true extrema, and the spin–orbit shift", "in choosing the cells, any more or less O than a stoichiometric face has was priced at whichever end of the semiconductor's range of chemical potentials favours it least"], "caution": "Some of these results are doubtful; see the notes after them.", "electron_barrier_eV": 0.4, "hole_barrier_eV": 4.23, "hse06_band_gap_eV": 4.62, "interface_energy_J_per_m2": -1.17, "interface_energy_with_no_reservoir_J_per_m2": 2.1, "values_are": "means over the cells", "cells_without_a_result": 0, "barrier_standard_error_eV": 0.43, "barrier_standard_error_is": "from the difference between a cell's two interfaces", "chemical_potentials_against_the_elements_eV": {"Ga": -2.59, "O": -1.72, "Ti": -1.95, "N": -1.95}, "cells": [{"contact_face": "(110)", "contact_strains_percent": [5.9, -3.8], "area_angstrom2": 38.7, "formula": "Ga32N23O55Ti27", "electron_barrier_eV": 0.29, "hole_barrier_eV": 4.33, "interface_energy_J_per_m2": -1.69, "rough_electron_barriers_at_the_semiconductors_upper_and_lower_faces_from_the_field_in_its_middle_eV": [0.4, 0.18], "k_mesh": [6, 4, 1], "largest_force_eV_per_angstrom": 0.034, "relaxation_settled": true, "thickest_mixed_layer_angstrom": 0.8, "contact_atoms": 50, "contact_atoms_over_3.6_angstrom_from_the_semiconductors": 20, "structure_from_the_learned_potential": {"lattice_angstrom": [[5.325, 0.0, 0.0], [0.659, 7.264, 0.0], [-0.216, 2.34, 35.314]], "species": ["Ti", "Ti", "N", "N", "N", "Ti", "Ti", "Ti", "Ti", "N", "N", "N", "O", "N", "O", "Ti", "Ti", "Ti", "O", "O", "O", "O", "O", "Ga", "Ga", "Ga", "Ga", "O", "O", "O", "O", "O", "O", "Ga", "Ga", "Ga", "Ga", "O", "O", "O", "O", "O", "O", "Ga", "Ga", "Ga", "Ga", "O", "O", "O", "O", "O", "O", "Ga", "Ga", "Ga", "Ga", "O", "O", "O", "O", "O", "O", "Ga", "Ga", "Ga", "Ga", "O", "O", "O", "O", "O", "O", "Ga", "Ga", "Ga", "Ga", "O", "O", "O", "O", "O", "O", "Ga", "Ga", "Ga", "Ga", "O", "O", "O", "O", "O", "O", "Ga", "Ga", "Ga", "Ga", "O", "O", "O", "O", "Ti", "Ti", "Ti", "O", "O", "N", "N", "N", "N", "Ti", "Ti", "Ti", "N", "N", "Ti", "Ti", "N", "Ti", "N", "N", "N", "Ti", "Ti", "Ti", "N", "N", "N", "Ti", "Ti", "Ti", "N", "N", "N", "Ti", "Ti", "Ti"], "cartesian_positions_angstrom": [[1.825, 0.554, -14.689], [3.778, 2.95, -14.685], [2.121, 4.17, -14.694], [4.139, 6.604, -14.69], [5.463, 1.75, -14.688], [5.783, 5.383, -14.65], [3.122, 5.373, -13.249], [4.516, 0.532, -13.231], [1.098, 2.99, -13.215], [4.75, 4.143, -13.156], [2.809, 1.754, -13.146], [1.492, 6.612, -13.137], [4.213, 6.626, -11.964], [2.056, 4.143, -11.894], [5.499, 1.72, -11.808], [1.855, 0.498, -11.725], [3.647, 3.074, -11.674], [0.606, 5.323, -11.181], [4.4, 4.284, -10.499], [2.012, 6.522, -10.471], [2.812, 1.811, -10.04], [5.125, 6.533, -9.42], [1.222, 4.364, -9.403], [4.146, 1.005, -8.798], [1.474, 2.61, -8.777], [4.639, 4.695, -8.663], [1.655, 6.226, -8.63], [4.737, 2.826, -8.129], [0.93, 0.809, -8.104], [3.158, 5.453, -7.75], [5.819, 5.441, -7.154], [2.149, 2.928, -7.041], [3.515, 0.707, -7.04], [4.032, 2.562, -6.267], [1.635, 1.071, -6.251], [4.336, 6.222, -6.206], [1.984, 4.669, -6.202], [3.873, 4.329, -5.506], [2.444, 6.562, -5.505], [5.491, 1.818, -5.308], [2.829, 1.817, -4.759], [1.205, 4.338, -4.506], [5.112, 6.558, -4.508], [1.357, 2.582, -3.738], [4.298, 1.05, -3.738], [4.627, 4.682, -3.738], [1.687, 6.214, -3.738], [0.873, 0.713, -2.982], [4.781, 2.919, -2.982], [3.157, 5.448, -2.76], [5.819, 5.448, -2.225], [3.536, 0.713, -2.003], [2.119, 2.919, -2.003], [4.349, 6.214, -1.246], [1.965, 4.682, -1.246], [1.635, 1.05, -1.246], [4.019, 2.582, -1.246], [3.865, 4.345, -0.489], [2.449, 6.551, -0.489], [5.49, 1.816, -0.267], [2.827, 1.816, 0.267], [1.203, 4.345, 0.489], [5.111, 6.551, 0.489], [1.357, 2.582, 1.246], [4.298, 1.05, 1.246], [4.627, 4.682, 1.246], [1.687, 6.214, 1.246], [0.873, 0.713, 2.003], [4.781, 2.919, 2.003], [3.157, 5.448, 2.225], [0.494, 5.448, 2.76], [3.536, 0.713, 2.982], [2.119, 2.919, 2.982], [4.349, 6.214, 3.738], [1.965, 4.682, 3.738], [1.635, 1.05, 3.738], [4.019, 2.582, 3.738], [3.861, 4.343, 4.488], [2.453, 6.553, 4.518], [5.485, 1.79, 4.738], [2.792, 1.809, 5.292], [1.209, 4.368, 5.504], [5.084, 6.558, 5.547], [4.619, 4.65, 6.19], [1.678, 6.212, 6.215], [1.326, 2.577, 6.246], [4.268, 1.099, 6.273], [4.772, 2.9, 6.914], [0.85, 0.638, 7.101], [3.167, 5.366, 7.231], [5.773, 5.384, 7.832], [1.934, 2.871, 8.047], [3.555, 0.816, 8.106], [4.392, 6.318, 8.634], [1.701, 1.014, 8.757], [1.96, 4.65, 8.673], [4.366, 2.842, 8.901], [2.64, 6.355, 9.454], [0.779, 1.553, 10.345], [2.346, 4.106, 10.46], [4.875, 6.411, 10.473], [5.047, 0.394, 11.676], [1.561, 2.859, 11.696], [3.358, 5.509, 11.354], [3.249, 1.691, 11.885], [5.264, 4.029, 11.927], [1.924, 6.55, 11.954], [0.584, 1.671, 13.177], [2.586, 4.098, 13.147], [4.579, 6.509, 13.149], [4.234, 2.906, 13.251], [2.28, 0.461, 13.296], [0.909, 5.294, 13.277], [3.264, 1.687, 14.714], [5.24, 4.086, 14.711], [3.582, 5.305, 14.671], [4.918, 0.467, 14.706], [1.915, 6.513, 14.725], [1.578, 2.875, 14.706], [4.578, 6.514, 16.191], [0.589, 1.672, 16.199], [2.584, 4.095, 16.189], [0.913, 5.301, 16.161], [2.255, 0.464, 16.161], [4.246, 2.886, 16.157], [3.253, 1.671, 17.669], [5.246, 4.094, 17.668], [1.916, 6.515, 17.668], [4.915, 0.461, 17.673], [1.584, 2.883, 17.675], [3.579, 5.306, 17.671], [2.584, 4.093, 19.132], [4.578, 6.515, 19.15], [0.59, 1.672, 19.15], [4.249, 2.88, 19.173], [0.912, 5.302, 19.179], [2.252, 0.463, 19.177]]}, "structure_relaxed_in_r2scan": {"lattice_angstrom": [[5.325, 0.0, 0.0], [0.659, 7.264, 0.0], [-0.177, 2.39, 35.314]], "species": ["Ti", "Ti", "N", "N", "N", "Ti", "Ti", "Ti", "Ti", "N", "N", "N", "O", "N", "O", "Ti", "Ti", "Ti", "O", "O", "O", "O", "O", "Ga", "Ga", "Ga", "Ga", "O", "O", "O", "O", "O", "O", "Ga", "Ga", "Ga", "Ga", "O", "O", "O", "O", "O", "O", "Ga", "Ga", "Ga", "Ga", "O", "O", "O", "O", "O", "O", "Ga", "Ga", "Ga", "Ga", "O", "O", "O", "O", "O", "O", "Ga", "Ga", "Ga", "Ga", "O", "O", "O", "O", "O", "O", "Ga", "Ga", "Ga", "Ga", "O", "O", "O", "O", "O", "O", "Ga", "Ga", "Ga", "Ga", "O", "O", "O", "O", "O", "O", "Ga", "Ga", "Ga", "Ga", "O", "O", "O", "O", "Ti", "Ti", "Ti", "O", "O", "N", "N", "N", "N", "Ti", "Ti", "Ti", "N", "N", "Ti", "Ti", "N", "Ti", "N", "N", "N", "Ti", "Ti", "Ti", "N", "N", "N", "Ti", "Ti", "Ti", "N", "N", "N", "Ti", "Ti", "Ti"], "cartesian_positions_angstrom": [[1.81, 0.533, -14.632], [3.73, 2.882, -14.672], [2.1, 4.141, -14.688], [4.096, 6.566, -14.698], [5.424, 1.702, -14.671], [5.762, 5.364, -14.579], [3.088, 5.338, -13.204], [4.482, 0.485, -13.182], [1.069, 2.967, -13.198], [4.721, 4.115, -13.183], [2.779, 1.73, -13.152], [1.448, 6.56, -13.105], [4.173, 6.593, -11.97], [2.026, 4.11, -11.877], [5.453, 1.706, -11.758], [1.79, 0.504, -11.749], [3.695, 3.024, -11.723], [0.675, 5.305, -11.22], [4.432, 4.269, -10.529], [2.007, 6.508, -10.444], [2.778, 1.813, -9.988], [5.106, 6.556, -9.353], [1.215, 4.37, -9.341], [4.07, 1.008, -8.79], [1.475, 2.616, -8.757], [4.625, 4.703, -8.714], [1.635, 6.236, -8.626], [4.724, 2.822, -8.114], [0.956, 0.806, -8.047], [3.163, 5.453, -7.721], [5.825, 5.442, -7.115], [2.148, 2.926, -6.998], [3.524, 0.719, -6.989], [4.042, 2.569, -6.276], [1.639, 1.066, -6.245], [4.344, 6.215, -6.216], [1.985, 4.673, -6.205], [3.873, 4.324, -5.477], [2.457, 6.562, -5.472], [5.493, 1.822, -5.277], [2.828, 1.817, -4.722], [1.211, 4.344, -4.481], [5.11, 6.554, -4.487], [1.357, 2.582, -3.738], [4.298, 1.05, -3.738], [4.627, 4.682, -3.738], [1.687, 6.214, -3.738], [0.873, 0.713, -2.982], [4.781, 2.919, -2.982], [3.157, 5.448, -2.76], [5.819, 5.448, -2.225], [3.536, 0.713, -2.003], [2.119, 2.919, -2.003], [4.349, 6.214, -1.246], [1.965, 4.682, -1.246], [1.635, 1.05, -1.246], [4.019, 2.582, -1.246], [3.865, 4.345, -0.489], [2.449, 6.551, -0.489], [5.49, 1.816, -0.267], [2.827, 1.816, 0.267], [1.203, 4.345, 0.489], [5.111, 6.551, 0.489], [1.357, 2.582, 1.246], [4.298, 1.05, 1.246], [4.627, 4.682, 1.246], [1.687, 6.214, 1.246], [0.873, 0.713, 2.003], [4.781, 2.919, 2.003], [3.157, 5.448, 2.225], [0.494, 5.448, 2.76], [3.536, 0.713, 2.982], [2.119, 2.919, 2.982], [4.349, 6.214, 3.738], [1.965, 4.682, 3.738], [1.635, 1.05, 3.738], [4.019, 2.582, 3.738], [3.861, 4.347, 4.467], [2.448, 6.549, 4.496], [5.485, 1.792, 4.704], [2.798, 1.809, 5.268], [1.197, 4.364, 5.474], [5.085, 6.562, 5.514], [4.611, 4.654, 6.198], [1.678, 6.204, 6.217], [1.33, 2.58, 6.245], [4.271, 1.092, 6.277], [4.781, 2.894, 6.887], [0.853, 0.65, 7.056], [3.146, 5.354, 7.182], [5.76, 5.393, 7.801], [1.929, 2.875, 8.026], [3.572, 0.815, 8.086], [4.398, 6.328, 8.679], [1.692, 1.002, 8.751], [1.95, 4.659, 8.679], [4.387, 2.842, 8.901], [2.61, 6.38, 9.382], [0.762, 1.562, 10.293], [2.336, 4.112, 10.44], [4.85, 6.4, 10.487], [5.043, 0.425, 11.719], [1.579, 2.829, 11.718], [3.352, 5.471, 11.394], [3.259, 1.693, 11.844], [5.261, 4.04, 11.923], [1.942, 6.547, 11.931], [0.588, 1.67, 13.172], [2.602, 4.116, 13.127], [4.592, 6.513, 13.167], [4.251, 2.922, 13.199], [2.287, 0.457, 13.263], [0.922, 5.307, 13.239], [3.277, 1.698, 14.699], [5.253, 4.093, 14.708], [3.594, 5.309, 14.626], [4.954, 0.503, 14.668], [1.916, 6.509, 14.719], [1.565, 2.856, 14.638], [4.59, 6.52, 16.17], [0.598, 1.681, 16.195], [2.587, 4.1, 16.179], [0.928, 5.314, 16.214], [2.267, 0.461, 16.201], [4.248, 2.889, 16.202], [3.258, 1.68, 17.666], [5.254, 4.099, 17.666], [1.92, 6.519, 17.666], [4.916, 0.466, 17.677], [1.595, 2.891, 17.677], [3.592, 5.311, 17.669], [2.585, 4.099, 19.133], [4.581, 6.529, 19.168], [0.6, 1.675, 19.162], [4.264, 2.89, 19.121], [0.912, 5.318, 19.141], [2.256, 0.462, 19.108]]}}, {"contact_face": "(110)", "contact_strains_percent": [5.9, -3.8], "area_angstrom2": 38.7, "formula": "Ga33N24O54Ti26", "electron_barrier_eV": 0.5, "hole_barrier_eV": 4.13, "interface_energy_J_per_m2": -0.64, "rough_electron_barriers_at_the_semiconductors_upper_and_lower_faces_from_the_field_in_its_middle_eV": [-0.35, 1.35], "k_mesh": [6, 4, 1], "largest_force_eV_per_angstrom": 0.118, "relaxation_settled": true, "thickest_mixed_layer_angstrom": 0.4, "contact_atoms": 50, "contact_atoms_over_3.6_angstrom_from_the_semiconductors": 24, "structure_from_the_learned_potential": {"lattice_angstrom": [[5.325, 0.0, 0.0], [0.659, 7.264, 0.0], [0.019, 0.024, 35.157]], "species": ["Ti", "Ti", "N", "Ti", "N", "N", "Ti", "Ti", "Ti", "N", "N", "N", "O", "N", "N", "Ti", "Ti", "Ti", "O", "Ga", "O", "O", "O", "O", "O", "Ga", "Ga", "Ga", "Ga", "O", "O", "O", "O", "O", "O", "Ga", "Ga", "Ga", "Ga", "O", "O", "O", "O", "O", "O", "Ga", "Ga", "Ga", "Ga", "O", "O", "O", "O", "O", "O", "Ga", "Ga", "Ga", "Ga", "O", "O", "O", "O", "O", "O", "Ga", "Ga", "Ga", "Ga", "O", "O", "O", "O", "O", "O", "Ga", "Ga", "Ga", "Ga", "O", "O", "O", "O", "O", "O", "Ga", "Ga", "Ga", "Ga", "O", "O", "O", "O", "O", "O", "Ga", "Ga", "Ga", "Ga", "O", "O", "O", "O", "N", "O", "Ti", "Ti", "Ti", "N", "Ti", "Ti", "N", "N", "N", "N", "N", "Ti", "Ti", "Ti", "N", "N", "N", "Ti", "Ti", "Ti", "N", "N", "N", "Ti", "Ti", "Ti", "N", "N", "N", "Ti", "Ti", "Ti"], "cartesian_positions_angstrom": [[0.807, 0.409, -15.174], [3.033, 5.251, -15.143], [2.7, 1.637, -15.208], [4.582, 2.856, -15.127], [4.908, 6.471, -15.204], [1.151, 4.045, -15.167], [3.476, 0.427, -13.774], [1.958, 2.83, -13.703], [5.695, 5.306, -13.697], [2.236, 6.448, -13.613], [5.355, 1.674, -13.599], [3.834, 4.03, -13.516], [2.574, 1.472, -12.327], [4.957, 6.621, -12.278], [1.224, 4.081, -12.277], [0.648, 0.391, -12.192], [2.862, 5.104, -12.093], [4.955, 3.137, -11.873], [5.381, 1.652, -10.847], [3.351, 0.297, -10.793], [2.368, 6.555, -10.753], [3.916, 4.219, -10.729], [2.957, 1.674, -9.601], [1.076, 4.252, -9.498], [5.076, 6.654, -9.461], [4.62, 4.636, -8.83], [1.622, 6.103, -8.901], [1.535, 2.59, -8.759], [4.372, 1.074, -8.478], [0.92, 0.724, -8.094], [4.784, 2.893, -7.96], [3.122, 5.405, -7.925], [5.796, 5.467, -7.254], [2.145, 2.915, -6.992], [3.519, 0.68, -6.886], [1.919, 4.702, -6.27], [4.353, 6.175, -6.22], [1.634, 1.04, -6.248], [4.013, 2.62, -6.18], [3.85, 4.378, -5.499], [2.426, 6.532, -5.522], [5.497, 1.813, -5.278], [2.83, 1.831, -4.714], [1.189, 4.341, -4.524], [5.111, 6.548, -4.495], [1.357, 2.582, -3.738], [4.298, 1.05, -3.738], [4.627, 4.682, -3.738], [1.687, 6.214, -3.738], [0.873, 0.713, -2.982], [4.781, 2.919, -2.982], [3.157, 5.448, -2.76], [5.819, 5.448, -2.225], [3.536, 0.713, -2.003], [2.119, 2.919, -2.003], [4.349, 6.214, -1.246], [1.965, 4.682, -1.246], [1.635, 1.05, -1.246], [4.019, 2.582, -1.246], [3.865, 4.345, -0.489], [2.449, 6.551, -0.489], [5.49, 1.816, -0.267], [2.827, 1.816, 0.267], [1.203, 4.345, 0.489], [5.111, 6.551, 0.489], [1.357, 2.582, 1.246], [4.298, 1.05, 1.246], [4.627, 4.682, 1.246], [1.687, 6.214, 1.246], [0.873, 0.713, 2.003], [4.781, 2.919, 2.003], [3.157, 5.448, 2.225], [0.494, 5.448, 2.76], [3.536, 0.713, 2.982], [2.119, 2.919, 2.982], [4.349, 6.214, 3.738], [1.965, 4.682, 3.738], [1.635, 1.05, 3.738], [4.019, 2.582, 3.738], [3.847, 4.337, 4.541], [2.452, 6.556, 4.503], [5.487, 1.821, 4.747], [2.821, 1.808, 5.307], [1.185, 4.369, 5.525], [5.089, 6.538, 5.536], [1.342, 2.6, 6.21], [4.292, 1.051, 6.243], [1.688, 6.2, 6.192], [4.58, 4.707, 6.274], [0.834, 0.674, 6.959], [4.792, 2.919, 7.021], [3.117, 5.474, 7.243], [5.772, 5.407, 7.908], [2.118, 2.87, 8.024], [3.521, 0.73, 8.11], [1.652, 1.032, 8.592], [4.149, 2.582, 8.761], [2.013, 4.677, 8.675], [4.483, 6.278, 8.968], [3.748, 4.264, 9.514], [2.408, 6.549, 9.558], [0.191, 1.65, 9.614], [1.448, 4.254, 10.986], [4.931, 6.497, 10.904], [2.485, 1.535, 11.065], [0.657, 0.466, 11.106], [3.175, 5.292, 11.185], [1.977, 2.888, 12.394], [2.263, 6.509, 12.478], [5.717, 5.279, 12.433], [3.491, 0.46, 12.442], [5.352, 1.629, 12.48], [3.853, 4.084, 12.484], [2.712, 1.677, 13.929], [1.172, 4.056, 13.922], [4.936, 6.496, 13.933], [4.6, 2.862, 13.894], [0.834, 0.427, 13.994], [3.042, 5.301, 14.006], [5.378, 1.658, 15.468], [2.272, 6.498, 15.498], [3.839, 4.072, 15.466], [3.481, 0.436, 15.44], [5.728, 5.295, 15.438], [1.943, 2.87, 15.445], [2.722, 1.659, 16.957], [4.939, 6.495, 16.961], [1.163, 4.074, 16.962], [0.842, 0.446, 16.975], [3.04, 5.283, 16.979], [4.603, 2.868, 16.973], [5.388, 1.665, 18.485], [2.274, 6.488, 18.485], [3.834, 4.076, 18.484], [3.494, 0.448, 18.466], [5.705, 5.279, 18.486], [1.963, 2.88, 18.476]]}, "structure_relaxed_in_r2scan": {"lattice_angstrom": [[5.325, 0.0, 0.0], [0.659, 7.264, 0.0], [0.058, 0.033, 34.965]], "species": ["Ti", "Ti", "N", "Ti", "N", "N", "Ti", "Ti", "Ti", "N", "N", "N", "O", "N", "N", "Ti", "Ti", "Ti", "O", "Ga", "O", "O", "O", "O", "O", "Ga", "Ga", "Ga", "Ga", "O", "O", "O", "O", "O", "O", "Ga", "Ga", "Ga", "Ga", "O", "O", "O", "O", "O", "O", "Ga", "Ga", "Ga", "Ga", "O", "O", "O", "O", "O", "O", "Ga", "Ga", "Ga", "Ga", "O", "O", "O", "O", "O", "O", "Ga", "Ga", "Ga", "Ga", "O", "O", "O", "O", "O", "O", "Ga", "Ga", "Ga", "Ga", "O", "O", "O", "O", "O", "O", "Ga", "Ga", "Ga", "Ga", "O", "O", "O", "O", "O", "O", "Ga", "Ga", "Ga", "Ga", "O", "O", "O", "O", "N", "O", "Ti", "Ti", "Ti", "N", "Ti", "Ti", "N", "N", "N", "N", "N", "Ti", "Ti", "Ti", "N", "N", "N", "Ti", "Ti", "Ti", "N", "N", "N", "Ti", "Ti", "Ti", "N", "N", "N", "Ti", "Ti", "Ti"], "cartesian_positions_angstrom": [[0.802, 0.411, -15.091], [3.036, 5.248, -15.058], [2.68, 1.63, -15.124], [4.536, 2.844, -15.038], [4.897, 6.467, -15.112], [1.136, 4.045, -15.079], [3.478, 0.428, -13.705], [1.953, 2.829, -13.631], [5.642, 5.283, -13.609], [2.215, 6.436, -13.541], [5.338, 1.651, -13.532], [3.805, 4.029, -13.462], [2.553, 1.446, -12.252], [4.957, 6.607, -12.216], [1.183, 4.06, -12.188], [0.644, 0.392, -12.118], [2.812, 5.064, -12.043], [4.907, 3.104, -11.891], [5.352, 1.633, -10.761], [3.35, 0.284, -10.761], [2.36, 6.551, -10.676], [3.908, 4.202, -10.664], [2.942, 1.653, -9.547], [1.102, 4.265, -9.424], [5.071, 6.631, -9.403], [4.607, 4.632, -8.866], [1.63, 6.097, -8.877], [1.533, 2.586, -8.748], [4.377, 1.075, -8.466], [0.915, 0.728, -8.052], [4.779, 2.899, -7.939], [3.138, 5.412, -7.856], [5.807, 5.472, -7.194], [2.143, 2.907, -6.958], [3.528, 0.691, -6.853], [1.924, 4.701, -6.267], [4.35, 6.169, -6.227], [1.636, 1.039, -6.246], [4.014, 2.622, -6.184], [3.849, 4.371, -5.47], [2.434, 6.541, -5.49], [5.5, 1.817, -5.25], [2.832, 1.835, -4.68], [1.195, 4.345, -4.493], [5.109, 6.544, -4.468], [1.357, 2.582, -3.738], [4.298, 1.05, -3.738], [4.627, 4.682, -3.738], [1.687, 6.214, -3.738], [0.873, 0.713, -2.982], [4.781, 2.919, -2.982], [3.157, 5.448, -2.76], [5.819, 5.448, -2.225], [3.536, 0.713, -2.003], [2.119, 2.919, -2.003], [4.349, 6.214, -1.246], [1.965, 4.682, -1.246], [1.635, 1.05, -1.246], [4.019, 2.582, -1.246], [3.865, 4.345, -0.489], [2.449, 6.551, -0.489], [5.49, 1.816, -0.267], [2.827, 1.816, 0.267], [1.203, 4.345, 0.489], [5.111, 6.551, 0.489], [1.357, 2.582, 1.246], [4.298, 1.05, 1.246], [4.627, 4.682, 1.246], [1.687, 6.214, 1.246], [0.873, 0.713, 2.003], [4.781, 2.919, 2.003], [3.157, 5.448, 2.225], [0.494, 5.448, 2.76], [3.536, 0.713, 2.982], [2.119, 2.919, 2.982], [4.349, 6.214, 3.738], [1.965, 4.682, 3.738], [1.635, 1.05, 3.738], [4.019, 2.582, 3.738], [3.848, 4.343, 4.512], [2.445, 6.551, 4.483], [5.488, 1.824, 4.716], [2.826, 1.813, 5.276], [1.175, 4.363, 5.488], [5.086, 6.542, 5.512], [1.348, 2.609, 6.208], [4.295, 1.05, 6.239], [1.682, 6.186, 6.199], [4.569, 4.707, 6.274], [0.852, 0.685, 6.914], [4.794, 2.916, 6.98], [3.1, 5.443, 7.198], [5.783, 5.42, 7.847], [2.122, 2.877, 7.988], [3.538, 0.732, 8.057], [1.67, 1.035, 8.567], [4.167, 2.585, 8.747], [1.99, 4.666, 8.726], [4.501, 6.287, 8.945], [3.782, 4.274, 9.446], [2.437, 6.555, 9.483], [0.213, 1.654, 9.56], [1.498, 4.285, 10.878], [4.972, 6.508, 10.836], [2.524, 1.547, 11.003], [0.657, 0.45, 11.069], [3.248, 5.321, 11.139], [2.018, 2.903, 12.324], [2.293, 6.516, 12.419], [5.734, 5.253, 12.37], [3.546, 0.494, 12.379], [5.392, 1.631, 12.44], [3.875, 4.092, 12.442], [2.745, 1.687, 13.866], [1.206, 4.061, 13.859], [4.967, 6.504, 13.866], [4.636, 2.864, 13.819], [0.931, 0.451, 13.937], [3.015, 5.301, 13.954], [5.413, 1.666, 15.389], [2.299, 6.505, 15.426], [3.863, 4.081, 15.392], [3.51, 0.451, 15.386], [5.776, 5.299, 15.358], [1.965, 2.878, 15.363], [2.749, 1.666, 16.864], [4.965, 6.499, 16.881], [1.193, 4.085, 16.871], [0.859, 0.432, 16.873], [3.055, 5.296, 16.888], [4.637, 2.872, 16.898], [5.414, 1.668, 18.385], [2.3, 6.496, 18.389], [3.856, 4.083, 18.389], [3.54, 0.474, 18.381], [5.708, 5.269, 18.38], [2.015, 2.881, 18.363]]}}], "notes_on_the_results": {"notes": ["in cell 1 one or more of the contact's atoms have at least four O neighbours, as in their oxide, which the mixed layer's thickness can miss; the barrier is that of this reacted interface", "in cells 1 and 2 the two interfaces together hold much more O than the semiconductor's formula gives, as the search could add and remove atoms; a real contact with less O to draw on could have another barrier", "at electron barriers under 0.27 eV the Fermi level is inside r²SCAN's own conduction band, whose electrons may hold the barrier up", "a negative interface energy may mean that the two crystals gain by reacting, or may come from where a free chemical potential was put in its range. The barrier is that of the arrangements found, and another search could give a different one", "the search could add or remove atoms at the chemical potentials given, as if from a reservoir, and the interface energy includes what that gained; had the two crystals been their only source, with pure elements left over, the same cells would give 2.10 J/m², or less if those elements reacted in turn"]}, "run_times": ["structure search with the learned potential PET-MAD, 2 runs (137 atoms): 713 to 839 s each on 16 vCPUs (AMD EPYC).", "r²SCAN relaxation in our DFT code, 2 runs (137 atoms): 313 to 328 s each on 16 vCPUs (AMD EPYC, Intel Xeon).", "r²SCAN single point in our DFT code (137 atoms): 527 s on 16 vCPUs (Intel Xeon).", "r²SCAN single point in our DFT code (137 atoms): 163 s on 16 vCPUs (Intel Xeon)."]}